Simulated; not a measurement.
{"formula": "Pb(N3)Cl", "space_group": "P2_1/m", "property": "electric field gradients and quadrupole couplings", "method": {"name": "r²SCAN", "program": "dft", "known_error": "In our tests on 74 crystals, 83 quadrupole couplings of various elements lay typically 10% from the measured ones, and within 25% four times in five, though small ones can be far off."}, "notes": ["The gradients are for atoms at rest. Vzz is the tensor's principal value of largest size. A coupling is the size of eQVzz/h, for the isotope's tabulated quadrupole moment Q (Stone, IAEA, INDC(NDS)-0833, 2021). A site's number counts its element's sites in the structure's order.", "Spin–orbit coupling is left out, which can move the gradients at and beside Pb. In our tests it moved some heavy elements' by next to nothing, and Bi's in Bi₂Se₃ by over half.", "We haven't compared a gradient at Pb with measurement, so the known error doesn't cover it.", "The remaining notes are on the crystal's structure and ground state.", "r²SCAN makes azides too stable beside N₂. So an azide can seem stable though the real one would release energy by giving off N₂.", "Without spin–orbit coupling, the gap in r²SCAN of a halide of Tl or Pb is typically about 10% too narrow.", "With spin–orbit coupling a gap in r²SCAN is usually too narrow, so it needn't be nearer the real one than the gap without."], "structure": {"cell": {"a": 5.416, "b": 4.248, "c": 7.599, "beta": 100.84}, "sites": [["Pb", "2e", 0.1668, 0.25, 0.2641], ["N", "2e", 0.1288, 0.25, 0.8777], ["N", "2e", 0.3435, 0.25, 0.8645], ["N", "2e", 0.5552, 0.25, 0.8555], ["Cl", "2e", 0.7384, 0.25, 0.4512]], "relaxed_in": "r²SCAN", "starting_structure": "a calculated one from the Open Quantum Materials Database"}, "values": {"sites": {"Pb": {"Vzz_1e21_V_per_m2": -2.81, "asymmetry": 0.62}, "N1": {"Vzz_1e21_V_per_m2": 4.73, "asymmetry": 0.28, "isotope": "14N", "quadrupole_coupling_size_MHz": 2.34, "highest_NQR_line_MHz": 1.92}, "N2": {"Vzz_1e21_V_per_m2": -1.01, "asymmetry": 0.26, "isotope": "14N", "quadrupole_coupling_size_MHz": 0.497, "highest_NQR_line_MHz": 0.405}, "N3": {"Vzz_1e21_V_per_m2": 2.75, "asymmetry": 0.3, "isotope": "14N", "quadrupole_coupling_size_MHz": 1.36, "highest_NQR_line_MHz": 1.12}, "Cl": {"Vzz_1e21_V_per_m2": 2.43, "asymmetry": 0.49, "Vzz_axis": "at 34° to its shortest bond (to Pb)", "isotope": "35Cl", "quadrupole_coupling_size_MHz": 4.8, "highest_NQR_line_MHz": 2.49}}}, "ground_state": {"method": "r²SCAN", "program": "dft", "energy_above_hull_meV_per_atom": 293, "magnetic_order": "none"}, "notes_on_the_results": {"notes": ["By Löwdin's projections, Cl's p orbital along the axis of Vzz holds 1.80 electrons, and the two across it 1.84 each on average. These counts move charge from anions to cations, so they compare only between sites with like neighbours, and to about 0.03 electron. In our tests an imbalance of under 0.2 electron followed the gradient poorly."]}, "run_times": {"this_property": ["r²SCAN single point with electric field gradients (10 atoms, 240 k-points): 12 s on 4 vCPUs (AMD EPYC).", "r²SCAN single point (10 atoms, 240 k-points): 16 s on 4 vCPUs (AMD EPYC).", "Together these used 1.9 vCPU-minutes."]}}